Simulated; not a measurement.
{"formula": "Ca6Ir2Au", "space_group": "Immm", "property": "Mössbauer parameters", "of": {"nucleus": "197Au"}, "method": {"name": "r²SCAN", "program": "dft", "known_error": "Those of linear gold(I) were 11 to 38% too small, and those of square-planar gold(III) up to 1.9 mm/s off, most of all where the measured one is near zero. These runs use the DFT code's usual PAW data, as the ground state did."}, "notes": ["The hyperfine field rests on the calculated magnetic order, leaves out its orbital and dipolar parts, which can be as large, and isn't given as a value. It has hardly been tested at this nucleus, and may be several times off.", "Spin–orbit coupling is left out, which can move the gradients at and beside Ir and Au. In our tests it moved some heavy elements' by next to nothing, and Bi's in Bi₂Se₃ by over half.", "The gradients are those of the magnetic state, whose order, uneven filling of the orbitals or slight distortion can give a site a gradient or an asymmetry that the structure's symmetry forbids.", "The line was fitted to shifts from −1.47 to +2.45 mm/s, so one outside that range may be further off."], "caution": "The crystal's structure or ground state is in some doubt; see the notes after the results.", "values": {"sites": {"Au1": {"isomer_shift_mm_per_s": null, "quadrupole_splitting_mm_per_s": -4.6, "Vzz_1e21_V_per_m2": -43.3, "asymmetry": 0.07, "Vzz_axis": "along a (towards a neighbouring Ir)", "contact_hyperfine_field_T": null}, "Au2": {"isomer_shift_mm_per_s": null, "quadrupole_splitting_mm_per_s": -1.35, "Vzz_1e21_V_per_m2": -12.0, "asymmetry": 0.62, "Vzz_axis": "along b", "contact_hyperfine_field_T": null}}}, "structure": {"cell": {"a": 9.476, "b": 9.618, "c": 10.692}, "sites": [["Ca", "8l", 0, 0.1731, 0.158], ["Ca", "8m", 0.3022, 0, 0.2494], ["Ca", "8n", 0.3219, 0.282, 0], ["Ir", "4e", 0.198, 0, 0], ["Ir", "4i", 0, 0, 0.3802], ["Au", "2b", 0, 0.5, 0.5], ["Au", "2d", 0.5, 0, 0.5]], "relaxed_in": "r²SCAN", "starting_structure": "a calculated one from the Alexandria database"}, "ground_state": {"method": "r²SCAN", "program": "dft", "energy_above_hull_meV_per_atom": 48, "magnetic_order": "ferromagnetic"}, "notes_on_the_results": {"notes": ["The parameters are for atoms at rest. Velocities are for the γ ray of 77.3 keV. The splitting has the sign of eQVzz, for the ground level's tabulated quadrupole moment Q of +547 mb (Stone, IAEA, INDC(NDS)-0833, 2021). A site's number counts its element's sites in the structure's order.", "At Au1 the isomer shift comes out as +5.01 mm/s.", "At Au1 the calculation gives a contact hyperfine field of +4.2 T, counted as positive along the crystal's net spin moment.", "At Au2 the isomer shift comes out as +5.04 mm/s.", "At Au2 the calculation gives a contact hyperfine field of +21.4 T, counted as positive along the crystal's net spin moment.", "By Löwdin's projections in the DFT code, Au1's d orbitals hold 9.67 electrons, and dxy + dx²−y² − (dxz + dyz)/2 − dz² is +0.06, with z along the axis of Vzz; Au2's d orbitals hold 9.72 electrons, and dxy + dx²−y² − (dxz + dyz)/2 − dz² is 0.00, with z along the axis of Vzz. These counts move charge from anions to cations, so they compare only between sites with like neighbours, and to about 0.03 electron. A positive imbalance makes Vzz more positive, but uneven p orbitals, which aren't counted, often outweigh it.", "The isomer shift is against a source in Pt, from the density at the nucleus by a straight line that is fitted to the measured shifts of 12 sites. It misses those by nearly a fifth of their range, so the shift isn't given as a value.", "The remaining notes are on the crystal's structure and ground state.", "DFT often gives a metal weak moments that the real one lacks, so this one's may not be real."]}, "run_times": {"this_property": ["r²SCAN single point with electric field gradients (18 atoms, 384 k-points, spin-polarised): 4.6 min on 16 vCPUs (Intel Xeon).", "r²SCAN single point with electric field gradients on a coarser k-mesh as a check (18 atoms, 192 k-points, spin-polarised): 2.2 min on 16 vCPUs (Intel Xeon).", "r²SCAN single point, 2 runs (18 atoms, 192 k-points, spin-polarised): 1.8 to 3.0 min each on 16 vCPUs (Intel Xeon).", "Together these used 3.1 vCPU-hours."]}}